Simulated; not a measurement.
{"formula": "BiP3O9", "space_group": "P2_1/c", "property": "band gap under pressure", "method": {"name": "r²SCAN, from cells of slightly less and more volume with the shape and atoms relaxed, at 0 K", "program": "dft", "known_error": "In our tests of r²SCAN on nine mostly stiff crystals without moments, the gap's dE/d ln V was on average 1.0 eV from the measured one and its dE/dP 7 meV per GPa, though a soft crystal's error per GPa can be many times that."}, "notes": ["The slopes leave out spin–orbit coupling, which can change them.", "The remaining notes are on the crystal's structure and ground state.", "With spin–orbit coupling a gap in r²SCAN is usually too narrow, so it needn't be nearer the real one than the gap without."], "caution": "The crystal's structure or ground state is in some doubt; see the notes after the results.", "values": {"gap_slope_with_pressure_meV_per_GPa": 44.4, "gap_slope_with_log_volume_eV": -2.69, "least_direct_gap_slope_with_log_volume_eV": -3.16, "hydrostatic_bulk_modulus_GPa": 60.5}, "structure": {"cell": {"a": 7.19, "b": 6.946, "c": 13.769, "beta": 93.43}, "sites": [["Bi", "4e", 0.242, 0.1366, 0.0677], ["P", "4e", 0.234, 0.6859, 0.3637], ["P", "4e", 0.2939, 0.1023, 0.3235], ["P", "4e", 0.2943, 0.6079, 0.1588], ["O", "4e", 0.0869, 0.6113, 0.4273], ["O", "4e", 0.189, 0.5946, 0.8428], ["O", "4e", 0.1978, 0.5866, 0.2602], ["O", "4e", 0.207, 0.0343, 0.5886], ["O", "4e", 0.2162, 0.1786, 0.228], ["O", "4e", 0.2838, 0.2312, 0.4083], ["O", "4e", 0.2981, 0.6863, 0.6307], ["O", "4e", 0.4299, 0.6596, 0.4032], ["O", "4e", 0.4991, 0.5302, 0.1898]], "relaxed_in": "r²SCAN", "starting_structure": "a measured one from the Crystallography Open Database"}, "ground_state": {"method": "r²SCAN", "program": "dft", "energy_above_hull_meV_per_atom": 0, "band_gap_eV": 5.34, "band_gap_with_spin_orbit_eV": 4.26, "magnetic_order": "none"}, "notes_on_the_results": {"notes": ["With 2% less and more volume (steps of 0.02 in ln V), and the shape and atoms relaxed, the pressure changes by +1.28 and −1.14 GPa, which is a bulk modulus of 60.5 GPa. Each 1% of volume changes a by 0.33%, b by 0.35% and c by 0.30%, and the angles too.", "The r²SCAN gap changes by +51 meV when squeezed and by −57 meV when stretched, so dE/d ln V is −2.69 eV and dE/dP is 44.4 meV per GPa.", "The least direct gap changes by +61 meV when squeezed and by −66 meV when stretched, so its dE/d ln V is −3.16 eV and its dE/dP is 52.2 meV per GPa.", "The remaining notes are on the crystal's structure and ground state.", "The ground state's band edges weren't searched for again with spin–orbit coupling, so its gap with that may be too wide.", "Without spin–orbit coupling, a wide gap in r²SCAN of an oxide of Bi is typically within about 10% of the measured edge of absorption."]}, "run_times": {"this_property": ["r²SCAN relaxation in a fixed cell, 9 runs (52 atoms, 64 k-points): from 48 s (4 steps) to 1.8 min (8 steps) on 16 vCPUs (AMD EPYC), summing to 11 min.", "r²SCAN single point with band energies, 3 runs (52 atoms, 18 k-points, bands at 40 k-points): 24 to 34 s each on 16 vCPUs (AMD EPYC), summing to 83 s.", "Together these used 3.2 vCPU-hours."]}}